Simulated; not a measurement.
{"formula": "TbErCF2", "space_group": "P3m1", "property": "band gap", "method": {"name": "HSE06, without phonons or spin–orbit coupling", "program": "our DFT code", "known_error": "In our tests on six semiconductors with 4f electrons in the core, HSE06's gap was narrower than the measured one, mostly an edge of absorption, by 0.35 eV on average and by up to 0.6."}, "notes": ["Real 4f levels can lie within the gap, and absorb light below it.", "The remaining notes are on the crystal's structure and ground state.", "Tb and Er are calculated as trivalent, with their 4f electrons held in the core, so those moments and levels are left out. Their PAW files are pslibrary's, regenerated with an added f projector that was set by agreement with VASP."], "structure": {"cell": {"a": 3.648, "c": 6.271}, "sites": [["Tb", "1a", 0, 0, 0], ["Er", "1b", "1/3", "2/3", 0.4294], ["C", "1c", "2/3", "1/3", 0.2158], ["F", "1a", 0, 0, 0.5939], ["F", "1b", "1/3", "2/3", 0.8182]], "relaxed_in": "r²SCAN", "starting_structure": "a calculated one from the Open Quantum Materials Database"}, "values": {"band_gap_eV": 1.91, "gap_type": "indirect", "valence_top_at": "A", "conduction_bottom_at": "M", "least_direct_gap_eV": 2.1, "least_direct_gap_at": "M"}, "ground_state": {"method": "r²SCAN", "program": "our DFT code", "energy_above_hull_meV_per_atom": 2, "band_gap_eV": 1.4, "magnetic_order_without_4f_moments": "none"}, "notes_on_the_results": {"notes": ["The remaining notes are on the crystal's structure and ground state.", "Tb's filled 4f level can really lie above the anions' bands, and narrow the gap greatly. Tb₂O₃'s measured optical gap is 3.8 eV (quoted by Gillen et al., arXiv:1208.0503), while in our test HSE06 gave 5.1 with Tb's 4f shell frozen."]}, "run_times": {"this_property": ["Our DFT code, HSE06 single point with band energies (5 atoms, 243 k-points, bands at 4 k-points): 1.8 min on 16 vCPUs (Intel Xeon)."]}}